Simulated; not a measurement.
{"formula": "NbCuGe", "space_group": "P4/nmm", "property": "relaxed structure and formation energy", "method": {"name": "r²SCAN", "program": "dft", "known_error": "On alloys and other crystals with few anions or none in our tests, it missed measured formation enthalpies by 0.05 eV per atom and volumes by 1.5% on average. Its competing phases and elements may have used one too. Put on one zero, their energies agreed within 0.13 meV per atom in nine of ten, but about one magnetic run in fifty ended in another state."}, "notes": ["A learned potential took the relaxation's first steps, and DFT finished it. No distortion of lower symmetry was looked for, except any that an order of spins or orbitals brings, so the crystal may be unstable against one.", "The hull is built from a list of measured and predicted phases of these elements, in the same method. Most of those were relaxed by a learned potential and then loosely by DFT, which in a few left the potential's cell as it was.", "In our tests the cohesive energies of 22 transition metals missed by 0.4 eV per atom on average, and a compound carries its elements' errors in proportion.", "The states at the Fermi level are averaged over about 0.1 eV.", "The formation energy is relative to bcc Nb, fcc Cu and diamond Ge."], "structure": {"origin_choice": 2, "cell": {"a": 3.611, "c": 6.776}, "sites": [["Nb", "2c", 0.25, 0.25, 0.3659], ["Cu", "2a", 0.75, 0.25, 0], ["Ge", "2c", 0.25, 0.25, 0.7572]], "relaxed_in": "r²SCAN", "before_relaxation": {"source": "a calculated one from the Open Quantum Materials Database", "space_group": "P4/nmm", "origin_choice": 2, "cell": {"a": 3.63, "c": 6.839}, "sites": [["Nb", "2c", 0.25, 0.25, 0.3659], ["Cu", "2a", 0.75, 0.25, 0], ["Ge", "2c", 0.25, 0.25, 0.7549]]}}, "values": {"formation_energy_eV_per_atom": -0.344, "energy_above_hull_meV_per_atom": 0, "cohesive_energy_eV_per_atom": 5.08, "band_gap_eV": 0.0, "states_at_fermi_level_per_eV_per_atom": 0.18, "unenhanced_sommerfeld_coefficient_mJ_per_K2_per_mol_of_atoms": 0.42, "density_g_per_cm3": 8.61, "volume_Å3_per_atom": 14.72, "magnetic_order": "none", "dimensions_of_bonding": 3, "is_polar": false, "nearest_neighbours_Å": {"Cu–Ge": 2.44, "Nb–Ge": 2.65}, "neighbours": {"Nb": "5 Ge (1 at 2.65 and 4 at 2.69 Å), 4 Cu at 3.07 Å and 4 Nb at 3.13 Å", "Cu": "4 Ge at 2.44 Å, 4 Cu at 2.55 Å and 4 Nb at 3.07 Å [distorted cuboctahedron]", "Ge": "4 Cu at 2.44 Å and 5 Nb (1 at 2.65 and 4 at 2.69 Å)"}, "shortest_distances_of_other_pairs_Å": {"Ge–Ge": 3.61}, "lowest_mixture_of_other_formulas": [{"formula": "Nb5Cu4Ge4", "space_group": "I4/m", "share_of_atoms": 0.722, "formation_energy_eV_per_atom": -0.382, "structure_is_by_analogy": true}, {"formula": "NbCuGe2", "space_group": "P4/nmm", "share_of_atoms": 0.222, "formation_energy_eV_per_atom": -0.281, "structure_is_from": "Alexandria"}, {"formula": "Cu", "share_of_atoms": 0.056}], "energy_above_that_mixture_meV_per_atom": -6}, "notes_on_the_results": {"notes": ["Another structure of this formula, one from Alexandria in space group I4/mmm, lies 14 meV per atom above the crystal.", "The relaxed crystal is itself among the listed phases, one from OQMD.", "No lower state came from starting with parallel spins.", "It has no gap, as the valence and conduction bands overlap, by at least 0.43 eV."]}, "run_times": {"relaxation_and_ground_state": ["The learned potential PET-MAD, first guess at the structure, which DFT may not use (6 atoms): 13 s on 4 vCPUs (AMD EPYC).", "r²SCAN single point, 5 runs (6 atoms): from 5 s (384 k-points, light settings) to 10 s (384 k-points, spin-polarised, light settings) on 4 vCPUs, summing to 35 s.", "r²SCAN relaxation (6 atoms, 400 k-points, 6 steps): 19 s on 4 vCPUs (Intel Xeon Platinum 8488C).", "r²SCAN single point with band energies, 2 runs (6 atoms, 486 k-points): 12 s (bands at 33 k-points) and 17 s (bands at 233 k-points) on 4 vCPUs (Intel Xeon).", "r²SCAN single point with band energies (6 atoms, 486 k-points, bands at 734 k-points): 14 s on 16 vCPUs (Intel Xeon).", "Together these used 10 vCPU-minutes."]}}